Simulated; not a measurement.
{"formula": "SrMnN2", "space_group": "P2_1/c", "property": "phonon spectrum", "method": {"name": "harmonic phonons by finite displacements in r²SCAN", "program": "The DFT code for the forces and phonopy 4.13 for the interpolation, with our own scripts for the force constants and sums", "known_error": "In our tests of r²SCAN on magnetic insulators, mostly with a U, the highest optical frequency at Γ, without any longitudinal shift, was typically 1% from the measured one and at worst 35% (17 crystals), and the entropy, which lacks the spins' part, up to 22% too low (4)."}, "notes": ["The force constants are from frozen waves at 8 distinct wavevectors, on a superlattice that is at least 11 Å across. The softest waves were calculated again with more k-points.", "The sums over the modes are given whether or not the crystal survives to each temperature, and leave out anharmonicity, thermal expansion and the spins' part.", "An instability between the calculated wavevectors could be missed, as could a weak one to a uniform strain.", "The Debye temperature is that of a Debye spectrum with the same mean frequency, and can lie far from the usual one, which rests on the sound waves.", "The dispersion's lines are in the reciprocal axes of the conventional cell, and run from Γ up to the wave that doubles the primitive cell. A point with * is interpolated, which is least sure for the lowest branches, and can make a real mode imaginary. Without the LO–TO splitting, its longitudinal modes may be too low at ζ = 0, and any interpolated point is less sure.", "Wavevectors q are in the reciprocal axes of the conventional cell.", "The remaining notes are on the crystal's structure and ground state.", "r²SCAN can choose the wrong magnetic order, or give one to a crystal that really has none."], "caution": "Some of these results are doubtful; see the notes after them.", "values": {"has_imaginary_modes": false, "highest_frequency_cm-1": 719, "optical_frequencies_at_gamma_cm-1": [80, 94, 99, 110, 117, 120, 123, 124, 130, 131, 143, 145, 147, 182, 182, 185, 196, 210, 220, 240, 270, 286, 287, 302, 325, 326, 366, 367, 387, 452, 468, 472, 487, 497, 510, 514, 516, 607, 630, 651, 664, 677, 683, 685, 687], "frequencies_at_zone_boundary_cm-1": {"q = (1/2, 0, 1/2)": [21, 21, 73, 73, 89, 89, 105, 105, 119, 119, 140, 140, 143, 143, 167, 167, 187, 187, 202, 202, 225, 225, 242, 242, 293, 293, 317, 317, 341, 341, 386, 386, 442, 442, 478, 478, 487, 487, 507, 507, 611, 611, 644, 644, 679, 679, 688, 688], "q = (1/2, 0, 0)": [32, 66, 76, 89, 100, 102, 103, 103, 119, 125, 136, 140, 142, 157, 159, 160, 172, 185, 200, 200, 215, 229, 241, 252, 285, 291, 297, 310, 322, 363, 368, 392, 440, 457, 479, 485, 501, 507, 514, 527, 609, 633, 653, 654, 674, 688, 691, 717], "q = (1/2, 1/2, 1/2)": [45, 45, 82, 82, 96, 96, 106, 106, 117, 117, 136, 136, 142, 142, 172, 172, 172, 172, 209, 209, 221, 221, 253, 253, 292, 292, 322, 322, 348, 348, 382, 382, 444, 444, 459, 459, 494, 494, 502, 502, 614, 614, 638, 638, 682, 682, 694, 694], "q = (0, 0, 1/2)": [55, 55, 69, 69, 83, 83, 94, 94, 114, 114, 140, 140, 146, 146, 180, 180, 183, 183, 196, 196, 227, 227, 243, 243, 286, 286, 320, 320, 353, 353, 379, 379, 438, 438, 463, 463, 476, 476, 517, 517, 625, 625, 637, 637, 674, 674, 687, 687], "q = (0, 1/2, 0)": [56, 56, 62, 62, 96, 96, 107, 107, 121, 121, 126, 126, 147, 147, 162, 162, 180, 180, 185, 185, 220, 220, 262, 262, 274, 274, 297, 297, 348, 348, 378, 378, 461, 461, 490, 490, 505, 505, 524, 524, 617, 617, 657, 657, 669, 669, 704, 704], "q = (0, 1/2, 1/2)": [56, 56, 89, 89, 92, 92, 101, 101, 116, 116, 137, 137, 147, 147, 163, 163, 179, 179, 205, 205, 217, 217, 253, 253, 309, 309, 312, 312, 352, 352, 367, 367, 444, 444, 462, 462, 474, 474, 517, 517, 624, 624, 635, 635, 682, 682, 683, 683], "q = (1/2, 1/2, 0)": [73, 73, 86, 86, 99, 99, 107, 107, 113, 113, 136, 136, 148, 148, 167, 167, 183, 183, 196, 196, 227, 227, 251, 251, 278, 278, 296, 296, 340, 340, 383, 383, 465, 465, 467, 467, 502, 502, 531, 531, 614, 614, 659, 659, 670, 670, 717, 717]}, "dispersion_cm-1": {"(ζ, 0, 0)": {"ζ = 0": [0, 0, 0, 80, 94, 99, 110, 117, 120, 123, 124, 130, 131, 143, 145, 147, 181, 182, 185, 196, 210, 220, 240, 270, 286, 287, 302, 325, 326, 366, 367, 387, 452, 468, 472, 487, 497, 510, 514, 516, 607, 630, 651, 664, 677, 683, 685, 687], "ζ = 1/4*": [32, 37, 76, 92, 93, 96, 98, 102, 110, 121, 122, 138, 146, 147, 151, 163, 178, 185, 187, 202, 219, 219, 241, 261, 287, 288, 298, 321, 323, 363, 368, 390, 443, 462, 478, 488, 501, 502, 516, 524, 608, 631, 651, 659, 675, 683, 689, 705], "ζ = 1/2": [32, 66, 76, 89, 100, 102, 103, 103, 119, 125, 136, 140, 142, 157, 159, 160, 172, 185, 200, 200, 215, 229, 241, 252, 285, 291, 297, 310, 322, 363, 368, 392, 440, 457, 479, 485, 501, 507, 514, 527, 609, 633, 653, 654, 674, 688, 691, 717]}, "(0, ζ, 0)": {"ζ = 0": [0, 0, 0, 80, 94, 99, 110, 117, 120, 123, 124, 130, 131, 143, 145, 147, 181, 182, 185, 196, 210, 220, 240, 270, 286, 287, 302, 325, 326, 366, 367, 387, 452, 468, 472, 487, 497, 510, 514, 516, 607, 630, 651, 664, 677, 683, 685, 687], "ζ = 1/4*": [29, 31, 49, 75, 90, 106, 106, 116, 116, 122, 126, 130, 134, 142, 156, 157, 181, 181, 183, 199, 202, 227, 247, 269, 282, 282, 294, 312, 336, 360, 371, 384, 456, 466, 476, 494, 501, 509, 514, 523, 609, 628, 653, 660, 667, 677, 697, 699], "ζ = 1/2": [56, 56, 62, 62, 96, 96, 107, 107, 121, 121, 126, 126, 147, 147, 162, 162, 180, 180, 185, 185, 220, 220, 262, 262, 274, 274, 297, 297, 348, 348, 378, 378, 461, 461, 490, 490, 505, 505, 524, 524, 617, 617, 657, 657, 669, 669, 704, 704]}, "(0, 0, ζ)": {"ζ = 0": [0, 0, 0, 80, 94, 99, 110, 117, 120, 123, 124, 130, 131, 143, 145, 147, 181, 182, 185, 196, 210, 220, 240, 270, 286, 287, 302, 325, 326, 366, 367, 387, 452, 468, 472, 487, 497, 510, 514, 516, 607, 630, 651, 664, 677, 683, 685, 687], "ζ = 1/4*": [39, 45, 62, 73, 86, 87, 98, 99, 113, 120, 126, 138, 143, 155, 164, 164, 175, 182, 183, 200, 217, 217, 257, 266, 271, 287, 295, 331, 346, 362, 374, 383, 436, 463, 470, 472, 482, 492, 519, 520, 609, 630, 642, 656, 674, 678, 683, 691], "ζ = 1/2": [55, 55, 69, 69, 83, 83, 94, 94, 114, 114, 140, 140, 146, 146, 180, 180, 183, 183, 196, 196, 227, 227, 243, 243, 286, 286, 320, 320, 353, 353, 379, 379, 438, 438, 463, 463, 476, 476, 517, 517, 625, 625, 637, 637, 674, 674, 687, 687]}}, "density_of_states": {"bin_width_cm-1": 40, "percent_of_modes": [1, 6, 12, 11, 10, 6, 5, 6, 5, 4, 1, 7, 7, 2, 0, 5, 6, 5]}, "mean_frequency_cm-1": 318, "mean_frequency_by_element_cm-1": {"Sr": 124, "Mn": 287, "N": 431}, "debye_temperature_of_the_mean_frequency_K": 610, "widest_gap_cm-1": 73, "branch_groups": [{"branches": 32, "range_cm-1": [0, 392], "kinetic_energy_percent": {"Sr": 37, "N": 34, "Mn": 29}}, {"branches": 8, "range_cm-1": [430, 532], "kinetic_energy_percent": {"N": 78, "Mn": 22}}, {"branches": 8, "range_cm-1": [605, 719], "kinetic_energy_percent": {"N": 86, "Mn": 14}}], "zero_point_energy_meV_per_atom": 59.1, "vibrational_free_energy_meV_per_atom": {"50 K": 59, "100 K": 56, "200 K": 44, "298 K": 24, "600 K": -75, "1000 K": -262}, "vibrational_entropy_J_per_K_mol_atoms": {"50 K": 2.2, "100 K": 7.0, "200 K": 16.1, "298 K": 23.3, "600 K": 38.6, "1000 K": 50.9}, "isochoric_heat_capacity_J_per_K_mol_atoms": {"50 K": 4.4, "100 K": 9.8, "200 K": 16.4, "298 K": 19.9, "600 K": 23.4, "1000 K": 24.3}, "isochoric_specific_heat_at_298_K_J_per_g_K": 0.466, "mean_on_site_force_constant_N_per_m": {"Sr": 95, "Mn": 362, "N": 181}, "rms_displacement_along_one_axis_at_298_K_Å": {"Sr": 0.101, "Mn": 0.086, "N": 0.113}, "rms_displacement_along_one_axis_at_0_K_Å": {"Sr": 0.043, "Mn": 0.041, "N": 0.063}, "rms_displacement_by_axis_at_298_K_Å": {"Sr": {"a": 0.098, "b": 0.099, "c": 0.104}, "Mn": {"a": 0.082, "b": 0.084, "c": 0.088}, "N": {"a": 0.12, "b": 0.107, "c": 0.106}}}, "structure": {"cell": {"a": 6.028, "b": 7.492, "c": 5.522, "beta": 112.24}, "sites": [["Sr", "4e", 0.1597, 0.081, 0.3262], ["Mn", "4e", 0.3835, 0.6407, 0.4317], ["N", "4e", 0.2875, 0.0915, 0.9218], ["N", "4e", 0.2475, 0.712, 0.0885]], "relaxed_in": "r²SCAN", "starting_structure": "a calculated one from the Materials Project"}, "ground_state": {"method": "r²SCAN", "program": "dft", "energy_above_hull_meV_per_atom": 31, "magnetic_order": "antiferromagnetic"}, "notes_on_the_results": {"notes": ["With so small a gap the electrons are smeared by 0.15 eV, as a metal's are, which can put some of them across it.", "The band gap in r²SCAN is too small for Born charges, so the LO–TO splitting is left out near Γ, and the top of each band of modes may be too low. So may the highest frequency, and any gap between the bands may be too wide or not be real.", "The zone's boundary is listed only where a wave doubles the cell. The softest mode there has 49% of its kinetic energy on Sr, 29% on N and 21% on Mn. N moves furthest.", "The forces are those of its calculated antiferromagnetic order at 0 K.", "The remaining notes are on the crystal's structure and ground state.", "Calculated moments can open a gap as narrow as this crystal's in one that is really a metal, as r²SCAN's do in TaSe₂, though a real gap may also be wider."]}, "run_times": {"this_property": ["r²SCAN single point, 146 runs (spin-polarised): from 29 s (16 atoms, 192 k-points) to 4.5 min (32 atoms, 192 k-points) on 16 vCPUs, summing to 3.8 h.", "phonopy, phonon spectrum and thermal properties from given force constants (16 atoms): 3 s on 4 vCPUs (AMD EPYC).", "phonopy, phonon density of states from given force constants (16 atoms): 2 s on 4 vCPUs (AMD EPYC).", "phonopy, phonon dispersion from given force constants (16 atoms): 2 s on 4 vCPUs (AMD EPYC).", "Together these used 61 vCPU-hours."]}}